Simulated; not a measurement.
{"formula": "Rb2YInCl6", "space_group": "P2_1/c", "property": "effective masses", "method": {"name": "r²SCAN+rVV10 without spin–orbit coupling or phonons, as the bare bands' conductivity masses, averaged over each edge's carriers at 300 K", "program": "The DFT code and BoltzTraP2 26.3.1", "known_error": "In our tests against HSE06 with spin–orbit coupling, r²SCAN's mean masses were 8% off for the electrons of 12 semiconductors and 13% off for the holes of nine, which were mostly too light."}, "notes": ["A carrier's mass is the harmonic mean over directions.", "The distance to the next band is the least at one k-point, among the states within 0.1 eV of the edge.", "Spin–orbit coupling on its heavy atoms can change the masses markedly.", "Spin–orbit coupling splits a degenerate valence top, and can make the holes' density-of-states mass lighter.", "Coordinates of k are in the reciprocal axes of the conventional cell.", "The remaining notes are on the crystal's structure and ground state.", "The gap of a halide in r²SCAN+rVV10 is typically 25 to 35% too narrow, by our tests."], "values": {"electron_mass_mₑ": 1.1, "electron_masses_by_direction_mₑ": {"along b": 0.7, "at 2° from a": 1.1, "at 2° from the normal to the ab plane": 2.1}, "electron_density_of_states_mass_mₑ": 1.1, "effective_density_of_conduction_states_at_300_K_per_cm3": 3e+19, "conduction_bottom_at": "zone-boundary point k = (0.5, 0, 0)", "distance_to_the_next_conduction_band_eV": 0.0, "hole_mass_mₑ": 1.6, "hole_masses_by_direction_mₑ": {"along b": 1.6, "at 11° from the normal to the ab plane": 1.6, "at 11° from a": 1.7}, "hole_density_of_states_mass_mₑ": 2.8, "effective_density_of_valence_states_at_300_K_per_cm3": 1.2e+20, "valence_top_at": "zone-boundary point k = (0, 0.5, 0.5)", "distance_to_the_next_valence_band_eV": 0.0}, "structure": {"cell": {"a": 7.343, "b": 8.146, "c": 12.68, "beta": 122.44}, "sites": [["Rb", "4e", 0.2883, 0.084, 0.7509], ["Y", "2a", 0, 0, 0], ["In", "2d", 0.5, 0, 0.5], ["Cl", "4e", 0.1128, 0.044, 0.2329], ["Cl", "4e", 0.2216, 0.7223, 0.0623], ["Cl", "4e", 0.344, 0.1672, 0.0467]], "relaxed_in": "r²SCAN+rVV10", "starting_structure": "a calculated one from the Alexandria database"}, "ground_state": {"method": "r²SCAN+rVV10", "program": "dft", "energy_above_hull_meV_per_atom": 35, "magnetic_order": "none"}, "notes_on_the_results": {"notes": ["The valence band comes within 0.02 eV of its top at the zone-boundary point k = (0.5, 0, 0) too.", "Two bands meet at the valence top, to within 5 meV."]}, "run_times": {"this_property": ["r²SCAN+rVV10 single point with band energies, 5 runs (20 atoms, 18 k-points): from 8 s (bands at 32 k-points) to 29 s (bands at 320 k-points) on 16 vCPUs (AMD EPYC), summing to 1.7 min.", "BoltzTraP2, band interpolation and Boltzmann transport (20 atoms, 8 bands, 474 irreducible k-points): 5 s on 4 vCPUs (AMD EPYC).", "Together these used 28 vCPU-minutes."]}}